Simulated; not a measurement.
{"formula": "PtGaF6", "space_group": "P-1", "property": "Bader charges", "method": {"name": "r²SCAN, with Bader's analysis of the density", "program": "our DFT code", "known_error": "In our tests on over 100 crystals, our DFT code's and VASP's mean charges of an element differed by 0.01 e in the median, and by about 0.3 e at most, in perchlorates, where our DFT code's match a calculation with all the electrons."}, "notes": ["A Bader charge is not an oxidation state: in a salt it's usually smaller, and in an alloy it also counts how the atoms share the space.", "Our own script averages the atoms' charges, and gives any maximum of the density on a bond between two like atoms of a non-metal or metalloid to those atoms.", "The values leave out spin–orbit coupling.", "The remaining notes are on the crystal's structure and ground state.", "With spin–orbit coupling a gap in r²SCAN is usually too narrow, so it needn't be nearer the real one than the gap without.", "The magnetic orders were compared without spin–orbit coupling, which is strong on Pt, and can change which is lowest.", "r²SCAN can choose the wrong magnetic order, or give one to a crystal that really has none."], "caution": "The crystal's structure or ground state is in some doubt; see the notes after the results.", "values": {"mean_charges_e": {"Pt": 1.74, "Ga": 2.21, "F": -0.66}, "mean_basin_volumes_Å3": {"Pt": 14.5, "Ga": 6.5, "F": 12.9}}, "structure": {"cell": {"a": 4.914, "b": 4.977, "c": 5.329, "alpha": 63.29, "beta": 89.6, "gamma": 61.48}, "sites": [["Pt", "1a", 0, 0, 0], ["Ga", "1f", 0.5, 0, 0.5], ["F", "2i", 0.1113, 0.1487, 0.2511], ["F", "2i", 0.2488, 0.1578, 0.7414], ["F", "2i", 0.4323, 0.4422, 0.2762]], "relaxed_in": "r²SCAN", "starting_structure": "a calculated one from the Alexandria database"}, "ground_state": {"method": "r²SCAN", "program": "our DFT code", "energy_above_hull_meV_per_atom": 54, "magnetic_order": "antiferromagnetic"}, "notes_on_the_results": {"notes": ["The remaining notes are on the crystal's structure and ground state.", "Without a U, the gap in r²SCAN of a compound with moments on an open d shell can be several times too narrow."]}, "run_times": {"this_property": ["Our DFT code, r²SCAN single point with Bader charges (16 atoms, 192 k-points, spin-polarised): 26 s on 16 vCPUs (AMD EPYC)."]}}